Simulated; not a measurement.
{"material": "Nb on CdZnTe₂(110)", "family": "semiconductors under one contact", "design": {"semiconductor": "CdZnTe2", "face": "(110)", "contact": "Nb"}, "name": "Nb on CdZnTe₂(110)", "semiconductor": "CdZnTe2", "semiconductor_face": "(110)", "contact": "Nb", "contact_structure": "bcc", "contact_space_group": "Im-3m", "spin": "none, so any magnetic order is left out", "terminating_element": null, "segregated_element": null, "method": "Periodic cells of alternating semiconductor and contact, each with two interfaces and its own orientation of the contact, which takes the strain. The learned potential PET-MAD chose each cell's endings and arrangement. Our DFT code then relaxed all but the semiconductor's middle in r²SCAN (PAW, 480 eV). A barrier joins r²SCAN's Fermi level to the bulk's HSE06 band edges through the electrostatic potential in that middle, with spin–orbit coupling in the valence edge. It and the interface energy are means of the cell's two interfaces. The interface energy is against the bulk semiconductor and the strained contact, whose strain energy is the learned potential's, at the chemical potentials given, which are in the middle of any range that is left free, and against the pure element for any added atoms. That with no reservoir has each cell at the potentials that favour it least, of those that the two crystals allow with the difference between the two mixed elements held as given. A relaxation has settled once its forces are under 0.12 eV/Å and the next step promises under 0.03 eV, or once they are under 0.35 eV/Å and two steps have gained under 0.03 eV.", "check_against_measurements": {"summary": "The calculated electron barriers were compared with 84 published values, for cleanly laid metals and a few silicides on 16 semiconductors, and their difference between two semiconductors under one contact was 0.42 eV off (root mean square), or 0.38 eV without two partly finished cases. Diamond, SiC, GaN and ZnO were then set aside, as their barriers had been 0.6 to 1.2 eV off in separate checks of changing the contact, and on the other eleven it was 0.30 eV off, against 0.58 eV for predicting none, with barriers that were 0.16 eV too low on average, and nearly 0.4 eV on ZnS, ZnTe and CdTe. The difference between two contacts on one III–V crystal was worse than predicting none, and so was that between two nitrides or other such compounds on Si or Ge. On Ge, counting a later comparison, six of the seven contacts that were calculated under 0.35 eV measure 0.49 to 0.60. The ordered alloys, InAs, GaSb, AlSb, AlP, BP, BAs, BeTe, CdSe, the polar faces of CdS, compound contacts on any of these but Si and Ge, hole barriers, interface energies and the effect of changing the face are unchecked.", "properties": {"electron barrier": {"bar": "missed, with an error in a change of 0.42 eV, against a bar of 0.40 and 1.50 for predicting no change, once two partly finished cases are counted", "least_change_taken_as_resolved": "0.45 eV"}}, "failed": {"a barrier's change between two contacts on one III–V crystal": "an error in a change of 0.22 eV, against a bar of 0.40 and 0.17 for predicting no change", "a barrier's change between two nitrides or other such compounds on Si or Ge": "an error in a change of 0.36 eV, against a bar of 0.40 and 0.26 for predicting no change"}}, "notes": ["every interface is clean and at 0 K; the search lets the outer 3 to 4 Å of each crystal mix, which for a reactive metal can take up most or all of the contact, as that may be only 11 Å thick", "the search is short and can miss the lowest arrangement, and the barriers have no image lowering or band bending", "the k-mesh is shifted to leave out the zone's centre, so states at a band's very edge aren't sampled; a negative barrier means that the Fermi level lies in the band, and its size is rough", "VASP supplied the band edges' small steps from the k-mesh to the true extrema, and the spin–orbit shift", "the two mixed elements' chemical potentials differ as the energies of formation of CdTe and ZnTe do, or as nearly as the contact allows", "CdZnTe₂ is an ordered crystal, which stands for the alloy with equal parts", "a parent compound's calculated gap is 0.2 to 0.4 eV too narrow, so this crystal's is probably narrower than the real alloy's"], "caution": "Some of these results are doubtful; see the notes after them.", "electron_barrier_eV": 0.45, "hole_barrier_eV": 1.03, "hse06_band_gap_eV": 1.48, "interface_energy_J_per_m2": 0.71, "interface_energy_with_no_reservoir_J_per_m2": 1.05, "values_are": "means over the cells", "cells_without_a_result": 0, "barrier_standard_error_eV": 0.1, "barrier_standard_error_is": "from these cells' scatter", "chemical_potentials_against_the_elements_eV": {"Cd": -0.56, "Zn": -0.56, "Te": -0.56, "Nb": 0.0}, "cells": [{"contact_face": "(100)", "contact_strains_percent": [1.5, -3.5], "area_angstrom2": 85.5, "formula": "Cd19Nb64Te45Zn19", "electron_barrier_eV": 0.36, "hole_barrier_eV": 1.12, "interface_energy_J_per_m2": 0.63, "k_mesh": [4, 2, 1], "largest_force_eV_per_angstrom": 0.066, "relaxation_settled": true, "thickest_mixed_layer_angstrom": 0.0, "contact_atoms": 64, "contact_atoms_over_3.6_angstrom_from_the_semiconductors": 38, "structure_from_the_learned_potential": {"lattice_angstrom": [[0.0, 6.376, 0.0], [-13.403, 0.0, 0.0], [-4.829, -0.409, 43.776]], "species": ["Nb", "Nb", "Nb", "Nb", "Nb", "Nb", "Nb", "Nb", "Nb", "Nb", "Nb", "Nb", "Nb", "Nb", "Nb", "Nb", "Te", "Te", "Te", "Te", "Cd", "Te", "Te", "Te", "Zn", "Zn", "Te", "Cd", "Cd", "Cd", "Te", "Te", "Zn", "Te", "Zn", "Te", "Zn", "Te", "Te", "Cd", "Te", "Cd", "Te", "Cd", "Zn", "Te", "Zn", "Te", "Zn", "Te", "Te", "Cd", "Te", "Cd", "Te", "Cd", "Zn", "Te", "Zn", "Te", "Zn", "Te", "Te", "Cd", "Te", "Cd", "Te", "Cd", "Zn", "Te", "Zn", "Te", "Zn", "Te", "Te", "Cd", "Te", "Cd", "Te", "Cd", "Zn", "Zn", "Te", "Te", "Te", "Zn", "Cd", "Cd", "Cd", "Te", "Te", "Te", "Zn", "Te", "Te", "Te", "Zn", "Te", "Te", "Nb", "Nb", "Nb", "Nb", "Nb", "Nb", "Nb", "Nb", "Nb", "Nb", "Nb", "Nb", "Nb", "Nb", "Nb", "Nb", "Nb", "Nb", "Nb", "Nb", "Nb", "Nb", "Nb", "Nb", "Nb", "Nb", "Nb", "Nb", "Nb", "Nb", "Nb", "Nb", "Nb", "Nb", "Nb", "Nb", "Nb", "Nb", "Nb", "Nb", "Nb", "Nb", "Nb", "Nb", "Nb", "Nb", "Nb", "Nb"], "cartesian_positions_angstrom": [[-10.63, 1.381, -17.058], [-7.234, 1.392, -17.056], [-0.563, 1.429, -16.966], [-3.9, 1.436, -16.962], [-10.635, 4.54, -16.949], [-7.226, 4.551, -16.947], [-0.565, 4.622, -16.882], [-3.891, 4.632, -16.879], [-8.928, 6.198, -15.552], [-2.223, 6.371, -15.273], [-8.925, 2.735, -15.327], [-12.221, 6.343, -15.314], [-5.635, 6.355, -15.308], [-12.282, 2.876, -15.25], [-5.574, 2.888, -15.246], [-2.229, 2.903, -15.198], [-10.537, 4.594, -13.892], [-7.318, 4.602, -13.886], [-0.512, 4.62, -13.82], [-3.937, 4.628, -13.818], [-8.921, 0.881, -12.758], [-6.112, 1.598, -12.569], [-11.738, 1.588, -12.571], [-2.223, 1.526, -12.439], [-4.249, 0.055, -11.746], [-0.199, 0.048, -11.748], [-8.938, 5.067, -10.259], [-2.23, 3.142, -10.044], [-11.077, 3.233, -10.161], [-6.796, 3.239, -10.154], [-4.46, 4.82, -9.79], [-0.002, 4.82, -9.787], [-8.937, -0.086, -7.869], [-11.126, 1.498, -7.904], [-4.509, 0.081, -7.694], [-6.748, 1.497, -7.904], [-13.361, 0.082, -7.693], [-2.235, 1.452, -7.82], [-8.936, 4.912, -5.585], [-11.169, 3.188, -5.585], [-4.468, 4.912, -5.585], [-6.702, 3.188, -5.585], [-13.403, 4.912, -5.585], [-2.234, 3.188, -5.585], [-8.936, 0.0, -3.351], [-11.169, 1.464, -3.351], [-4.468, 0.0, -3.351], [-6.702, 1.464, -3.351], [-13.403, 0.0, -3.351], [-2.234, 1.464, -3.351], [-8.936, 4.912, -1.117], [-11.169, 3.188, -1.117], [-4.468, 4.912, -1.117], [-6.702, 3.188, -1.117], [-13.403, 4.912, -1.117], [-2.234, 3.188, -1.117], [-8.936, 0.0, 1.117], [-11.169, 1.464, 1.117], [-4.468, 0.0, 1.117], [-6.702, 1.464, 1.117], [-13.403, 0.0, 1.117], [-2.234, 1.464, 1.117], [-8.936, 4.912, 3.351], [-11.169, 3.188, 3.351], [-4.468, 4.912, 3.351], [-6.702, 3.188, 3.351], [-13.403, 4.912, 3.351], [-2.234, 3.188, 3.351], [-8.936, 0.0, 5.585], [-11.169, 1.464, 5.585], [-4.468, 0.0, 5.585], [-6.702, 1.464, 5.585], [-13.403, 0.0, 5.585], [-2.234, 1.464, 5.585], [-8.937, 4.882, 7.76], [-11.189, 3.174, 7.816], [-4.456, 4.914, 7.839], [-6.677, 3.191, 7.797], [-13.411, 4.912, 7.833], [-2.229, 3.179, 7.81], [-8.926, -0.006, 9.923], [-4.461, -0.004, 10.062], [-11.196, 1.414, 10.048], [-2.233, 1.436, 10.062], [-6.68, 1.472, 10.047], [-0.02, 6.327, 10.085], [-11.077, 3.327, 12.046], [-6.662, 3.427, 12.029], [-2.408, 3.28, 12.11], [-8.921, 5.029, 12.139], [-0.054, 4.83, 12.319], [-4.443, 5.136, 12.433], [-0.722, 5.58, 14.874], [-3.349, 2.314, 14.999], [-7.09, 2.56, 15.027], [-10.807, 2.643, 15.109], [-3.45, 5.579, 15.25], [-10.747, 5.836, 15.26], [-7.058, 5.754, 15.234], [-8.873, 1.043, 16.635], [-8.876, 4.154, 16.65], [-5.314, 4.055, 16.676], [-5.319, 0.97, 16.682], [-1.825, 0.704, 16.838], [-1.868, 3.92, 16.846], [-12.389, 1.096, 16.871], [-12.379, 4.24, 16.898], [-3.697, 5.675, 18.335], [-7.092, 5.753, 18.289], [-7.086, 2.57, 18.286], [-10.512, 5.788, 18.378], [-10.497, 2.597, 18.39], [-3.701, 2.491, 18.391], [-0.408, 2.523, 18.646], [-0.403, 5.708, 18.681], [-12.079, 4.182, 20.17], [-8.76, 4.185, 19.978], [-5.432, 4.152, 19.984], [-2.124, 4.085, 20.154], [-12.076, 0.991, 20.158], [-8.76, 0.989, 19.973], [-5.43, 0.957, 19.977], [-2.117, 0.893, 20.15], [-0.386, 2.542, 21.874], [-10.394, 2.59, 21.783], [-7.087, 2.585, 21.718], [-3.778, 2.542, 21.779], [-0.389, 5.727, 21.867], [-10.391, 5.777, 21.777], [-7.086, 5.774, 21.709], [-3.781, 5.727, 21.766], [-2.073, 0.949, 23.451], [-12.075, 0.978, 23.457], [-8.726, 1.008, 23.424], [-5.424, 0.989, 23.421], [-2.077, 4.13, 23.474], [-12.074, 4.159, 23.479], [-8.724, 4.194, 23.438], [-5.425, 4.176, 23.436], [-3.745, 5.746, 25.153], [-0.363, 5.705, 25.112], [-10.385, 5.766, 25.157], [-7.065, 5.783, 25.18], [-3.744, 2.597, 25.178], [-0.363, 2.556, 25.167], [-10.387, 2.617, 25.183], [-7.066, 2.629, 25.185]]}, "structure_relaxed_in_r2scan": {"lattice_angstrom": [[0.0, 6.376, 0.0], [-13.403, 0.0, 0.0], [-4.871, -0.349, 43.732]], "species": ["Nb", "Nb", "Nb", "Nb", "Nb", "Nb", "Nb", "Nb", "Nb", "Nb", "Nb", "Nb", "Nb", "Nb", "Nb", "Nb", "Te", "Te", "Te", "Te", "Cd", "Te", "Te", "Te", "Zn", "Zn", "Te", "Cd", "Cd", "Cd", "Te", "Te", "Zn", "Te", "Zn", "Te", "Zn", "Te", "Te", "Cd", "Te", "Cd", "Te", "Cd", "Zn", "Te", "Zn", "Te", "Zn", "Te", "Te", "Cd", "Te", "Cd", "Te", "Cd", "Zn", "Te", "Zn", "Te", "Zn", "Te", "Te", "Cd", "Te", "Cd", "Te", "Cd", "Zn", "Te", "Zn", "Te", "Zn", "Te", "Te", "Cd", "Te", "Cd", "Te", "Cd", "Zn", "Zn", "Te", "Te", "Te", "Zn", "Cd", "Cd", "Cd", "Te", "Te", "Te", "Zn", "Te", "Te", "Te", "Zn", "Te", "Te", "Nb", "Nb", "Nb", "Nb", "Nb", "Nb", "Nb", "Nb", "Nb", "Nb", "Nb", "Nb", "Nb", "Nb", "Nb", "Nb", "Nb", "Nb", "Nb", "Nb", "Nb", "Nb", "Nb", "Nb", "Nb", "Nb", "Nb", "Nb", "Nb", "Nb", "Nb", "Nb", "Nb", "Nb", "Nb", "Nb", "Nb", "Nb", "Nb", "Nb", "Nb", "Nb", "Nb", "Nb", "Nb", "Nb", "Nb", "Nb"], "cartesian_positions_angstrom": [[-10.616, 1.391, -17.077], [-7.233, 1.388, -17.082], [-0.55, 1.42, -17.05], [-3.899, 1.416, -17.056], [-10.617, 4.556, -16.974], [-7.233, 4.558, -16.986], [-0.555, 4.6, -16.99], [-3.888, 4.597, -16.996], [-8.934, 6.234, -15.567], [-2.228, 6.322, -15.452], [-8.929, 2.768, -15.376], [-12.244, 6.338, -15.416], [-5.616, 6.342, -15.427], [-12.262, 2.863, -15.327], [-5.602, 2.871, -15.336], [-2.236, 2.876, -15.334], [-10.552, 4.609, -13.894], [-7.308, 4.617, -13.904], [-0.527, 4.618, -13.886], [-3.935, 4.624, -13.887], [-8.932, 0.873, -12.775], [-6.113, 1.631, -12.566], [-11.754, 1.624, -12.559], [-2.234, 1.505, -12.487], [-4.263, 0.046, -11.777], [-0.207, 0.044, -11.776], [-8.935, 5.051, -10.226], [-2.234, 3.119, -10.117], [-11.099, 3.239, -10.202], [-6.771, 3.239, -10.204], [-4.449, 4.828, -9.792], [-0.019, 4.826, -9.791], [-8.934, -0.078, -7.877], [-11.126, 1.51, -7.902], [-4.507, 0.086, -7.716], [-6.744, 1.51, -7.903], [-13.364, 0.087, -7.716], [-2.234, 1.469, -7.823], [-8.936, 4.912, -5.585], [-11.169, 3.188, -5.585], [-4.468, 4.912, -5.585], [-6.702, 3.188, -5.585], [-13.403, 4.912, -5.585], [-2.234, 3.188, -5.585], [-8.936, 0.0, -3.351], [-11.169, 1.464, -3.351], [-4.468, 0.0, -3.351], [-6.702, 1.464, -3.351], [-13.403, 0.0, -3.351], [-2.234, 1.464, -3.351], [-8.936, 4.912, -1.117], [-11.169, 3.188, -1.117], [-4.468, 4.912, -1.117], [-6.702, 3.188, -1.117], [-13.403, 4.912, -1.117], [-2.234, 3.188, -1.117], [-8.936, 0.0, 1.117], [-11.169, 1.464, 1.117], [-4.468, 0.0, 1.117], [-6.702, 1.464, 1.117], [-13.403, 0.0, 1.117], [-2.234, 1.464, 1.117], [-8.936, 4.912, 3.351], [-11.169, 3.188, 3.351], [-4.468, 4.912, 3.351], [-6.702, 3.188, 3.351], [-13.403, 4.912, 3.351], [-2.234, 3.188, 3.351], [-8.936, 0.0, 5.585], [-11.169, 1.464, 5.585], [-4.468, 0.0, 5.585], [-6.702, 1.464, 5.585], [-13.403, 0.0, 5.585], [-2.234, 1.464, 5.585], [-8.947, 4.876, 7.748], [-11.206, 3.164, 7.85], [-4.458, 4.916, 7.827], [-6.684, 3.187, 7.825], [-13.412, 4.924, 7.846], [-2.226, 3.18, 7.833], [-8.931, -0.014, 9.926], [-4.454, 0.001, 10.063], [-11.2, 1.422, 10.086], [-2.228, 1.457, 10.088], [-6.684, 1.474, 10.065], [-0.023, 6.323, 10.136], [-11.084, 3.323, 12.128], [-6.671, 3.448, 12.053], [-2.409, 3.285, 12.18], [-8.929, 5.043, 12.139], [-0.058, 4.849, 12.379], [-4.454, 5.162, 12.412], [-0.663, 5.649, 14.92], [-3.33, 2.376, 14.969], [-7.065, 2.513, 15.061], [-10.796, 2.535, 15.106], [-3.448, 5.617, 15.253], [-10.753, 5.724, 15.286], [-6.999, 5.705, 15.23], [-8.855, 0.962, 16.648], [-8.853, 4.09, 16.67], [-5.295, 4.031, 16.736], [-5.3, 0.948, 16.715], [-1.818, 0.821, 16.832], [-1.898, 3.988, 16.871], [-12.371, 0.994, 16.896], [-12.378, 4.07, 16.93], [-3.7, 5.687, 18.349], [-7.079, 5.717, 18.292], [-7.068, 2.527, 18.279], [-10.482, 5.729, 18.364], [-10.457, 2.536, 18.388], [-3.698, 2.485, 18.402], [-0.409, 2.497, 18.641], [-0.396, 5.682, 18.651], [-12.031, 4.145, 20.123], [-8.742, 4.155, 19.95], [-5.431, 4.131, 19.96], [-2.131, 4.114, 20.109], [-12.037, 0.926, 20.14], [-8.741, 0.932, 19.956], [-5.425, 0.925, 19.965], [-2.11, 0.888, 20.132], [-0.367, 2.522, 21.855], [-10.379, 2.548, 21.731], [-7.093, 2.55, 21.641], [-3.788, 2.532, 21.753], [-0.381, 5.737, 21.846], [-10.387, 5.749, 21.712], [-7.085, 5.743, 21.62], [-3.772, 5.732, 21.722], [-2.092, 0.985, 23.431], [-12.078, 0.985, 23.422], [-8.736, 0.991, 23.32], [-5.434, 0.989, 23.327], [-2.074, 4.15, 23.412], [-12.089, 4.16, 23.404], [-8.74, 4.18, 23.321], [-5.434, 4.18, 23.341], [-3.75, 5.768, 25.069], [-0.39, 5.744, 25.074], [-10.422, 5.766, 25.056], [-7.086, 5.783, 25.04], [-3.752, 2.663, 25.094], [-0.381, 2.63, 25.114], [-10.426, 2.663, 25.081], [-7.091, 2.662, 25.06]]}}, {"contact_face": "(110)", "contact_strains_percent": [-3.5, -4.3], "area_angstrom2": 57.0, "formula": "Cd12Nb48Te30Zn13", "electron_barrier_eV": 0.65, "hole_barrier_eV": 0.83, "interface_energy_J_per_m2": 0.76, "rough_electron_barriers_at_the_semiconductors_upper_and_lower_faces_from_the_field_in_its_middle_eV": [0.52, 0.78], "k_mesh": [4, 4, 1], "largest_force_eV_per_angstrom": 0.111, "relaxation_settled": true, "thickest_mixed_layer_angstrom": 0.0, "contact_atoms": 48, "contact_atoms_over_3.6_angstrom_from_the_semiconductors": 32, "structure_from_the_learned_potential": {"lattice_angstrom": [[4.468, 6.376, 0.0], [-4.468, 6.376, 0.0], [2.668, 1.101, 47.478]], "species": ["Nb", "Nb", "Nb", "Nb", "Nb", "Nb", "Nb", "Nb", "Nb", "Nb", "Nb", "Nb", "Nb", "Nb", "Nb", "Nb", "Te", "Te", "Te", "Te", "Te", "Zn", "Zn", "Cd", "Cd", "Te", "Te", "Zn", "Te", "Zn", "Te", "Te", "Cd", "Te", "Cd", "Zn", "Te", "Zn", "Te", "Te", "Cd", "Te", "Cd", "Zn", "Te", "Zn", "Te", "Te", "Cd", "Te", "Cd", "Zn", "Te", "Zn", "Te", "Te", "Cd", "Te", "Cd", "Te", "Zn", "Zn", "Te", "Cd", "Cd", "Te", "Te", "Te", "Zn", "Te", "Te", "Nb", "Nb", "Nb", "Nb", "Nb", "Nb", "Nb", "Nb", "Nb", "Nb", "Nb", "Nb", "Nb", "Nb", "Nb", "Nb", "Nb", "Nb", "Nb", "Nb", "Nb", "Nb", "Nb", "Nb", "Nb", "Nb", "Nb", "Nb", "Nb", "Nb", "Nb", "Nb"], "cartesian_positions_angstrom": [[0.003, 2.823, -20.351], [0.003, 12.404, -20.251], [0.004, 5.992, -20.244], [0.004, 9.196, -20.237], [2.254, 4.429, -20.227], [-2.246, 4.429, -20.224], [2.221, 7.592, -20.224], [-2.213, 7.591, -20.224], [0.003, 1.335, -17.9], [0.006, 4.313, -17.886], [-2.165, 9.197, -17.812], [2.178, 9.202, -17.8], [0.006, 10.867, -17.763], [0.008, 7.528, -17.746], [-2.229, 6.012, -17.656], [2.241, 6.011, -17.66], [0.011, 9.205, -15.574], [-4.464, 6.355, -15.564], [0.0, 5.665, -15.54], [2.244, 7.93, -12.494], [-2.242, 7.933, -12.495], [-0.001, 6.788, -11.787], [0.001, 0.416, -11.743], [-2.235, 9.531, -10.172], [2.24, 9.531, -10.172], [0.001, 4.898, -9.992], [0.0, 11.261, -9.975], [-4.467, 6.4, -7.776], [-2.235, 7.867, -7.848], [0.0, 6.399, -7.782], [2.234, 7.867, -7.848], [0.0, 11.288, -5.585], [2.234, 3.188, -5.585], [0.0, 4.912, -5.585], [2.234, 9.564, -5.585], [-4.468, 6.376, -3.351], [-2.234, 7.841, -3.351], [0.0, 6.376, -3.351], [2.234, 7.841, -3.351], [0.0, 11.288, -1.117], [2.234, 3.188, -1.117], [0.0, 4.912, -1.117], [2.234, 9.564, -1.117], [-4.468, 6.376, 1.117], [-2.234, 7.841, 1.117], [0.0, 6.376, 1.117], [2.234, 7.841, 1.117], [0.0, 11.288, 3.351], [2.234, 3.188, 3.351], [0.0, 4.912, 3.351], [2.234, 9.564, 3.351], [-4.468, 6.376, 5.585], [-2.234, 7.841, 5.585], [0.0, 6.376, 5.585], [2.234, 7.841, 5.585], [0.016, 11.258, 7.763], [2.227, 3.195, 7.81], [-0.013, 4.928, 7.856], [2.252, 9.544, 7.817], [2.259, 7.748, 10.01], [-4.422, 6.291, 9.987], [-0.057, 6.428, 10.079], [-2.27, 7.891, 10.086], [-2.222, 3.292, 11.969], [2.313, 3.413, 12.164], [0.113, 11.388, 12.233], [-0.042, 5.016, 12.373], [-1.988, 8.436, 14.905], [-0.91, 5.505, 14.942], [2.454, 8.949, 14.96], [2.607, 5.546, 15.136], [0.416, 2.332, 17.095], [0.413, 8.714, 17.109], [2.662, 3.821, 17.242], [-1.802, 7.007, 17.252], [-1.798, 4.037, 17.272], [2.666, 7.218, 17.279], [0.36, 11.901, 17.288], [0.529, 5.523, 17.371], [0.419, 10.291, 19.673], [0.422, 0.752, 19.676], [0.442, 3.902, 19.7], [0.44, 7.137, 19.707], [-1.808, 8.679, 19.705], [2.66, 8.738, 19.716], [2.675, 5.518, 19.74], [-1.806, 5.524, 19.772], [2.667, 3.922, 22.218], [2.668, 7.111, 22.23], [0.433, 8.703, 22.205], [0.432, 2.328, 22.204], [-1.802, 3.917, 22.224], [0.429, 11.893, 22.217], [0.437, 5.517, 22.229], [-1.803, 7.113, 22.224], [2.67, 5.519, 24.718], [2.67, 8.704, 24.73], [0.444, 10.296, 24.718], [0.428, 3.921, 24.721], [-1.799, 5.515, 24.733], [0.435, 0.734, 24.734], [0.436, 7.11, 24.738], [-1.799, 8.7, 24.708]]}, "structure_relaxed_in_r2scan": {"lattice_angstrom": [[4.468, 6.376, 0.0], [-4.468, 6.376, 0.0], [2.669, 1.12, 47.29]], "species": ["Nb", "Nb", "Nb", "Nb", "Nb", "Nb", "Nb", "Nb", "Nb", "Nb", "Nb", "Nb", "Nb", "Nb", "Nb", "Nb", "Te", "Te", "Te", "Te", "Te", "Zn", "Zn", "Cd", "Cd", "Te", "Te", "Zn", "Te", "Zn", "Te", "Te", "Cd", "Te", "Cd", "Zn", "Te", "Zn", "Te", "Te", "Cd", "Te", "Cd", "Zn", "Te", "Zn", "Te", "Te", "Cd", "Te", "Cd", "Zn", "Te", "Zn", "Te", "Te", "Cd", "Te", "Cd", "Te", "Zn", "Zn", "Te", "Cd", "Cd", "Te", "Te", "Te", "Zn", "Te", "Te", "Nb", "Nb", "Nb", "Nb", "Nb", "Nb", "Nb", "Nb", "Nb", "Nb", "Nb", "Nb", "Nb", "Nb", "Nb", "Nb", "Nb", "Nb", "Nb", "Nb", "Nb", "Nb", "Nb", "Nb", "Nb", "Nb", "Nb", "Nb", "Nb", "Nb", "Nb", "Nb"], "cartesian_positions_angstrom": [[0.006, 2.798, -20.315], [0.006, 12.394, -20.223], [0.006, 5.984, -20.205], [0.005, 9.173, -20.248], [2.262, 4.411, -20.255], [-2.25, 4.417, -20.247], [2.221, 7.568, -20.223], [-2.21, 7.57, -20.222], [0.004, 1.34, -17.912], [0.011, 4.284, -17.917], [-2.168, 9.184, -17.902], [2.181, 9.2, -17.891], [0.002, 10.852, -17.739], [0.008, 7.512, -17.704], [-2.227, 5.994, -17.72], [2.24, 5.995, -17.731], [0.018, 9.199, -15.568], [-4.465, 6.362, -15.583], [-0.013, 5.61, -15.562], [2.25, 7.946, -12.502], [-2.239, 7.948, -12.503], [0.004, 6.811, -11.768], [0.006, 0.42, -11.739], [-2.234, 9.53, -10.184], [2.242, 9.528, -10.184], [0.004, 4.899, -9.987], [0.004, 11.26, -9.97], [-4.465, 6.4, -7.78], [-2.233, 7.875, -7.849], [0.002, 6.399, -7.785], [2.237, 7.874, -7.849], [0.0, 11.288, -5.585], [2.234, 3.188, -5.585], [0.0, 4.912, -5.585], [2.234, 9.564, -5.585], [-4.468, 6.376, -3.351], [-2.234, 7.841, -3.351], [0.0, 6.376, -3.351], [2.234, 7.841, -3.351], [0.0, 11.288, -1.117], [2.234, 3.188, -1.117], [0.0, 4.912, -1.117], [2.234, 9.564, -1.117], [-4.468, 6.376, 1.117], [-2.234, 7.841, 1.117], [0.0, 6.376, 1.117], [2.234, 7.841, 1.117], [0.0, 11.288, 3.351], [2.234, 3.188, 3.351], [0.0, 4.912, 3.351], [2.234, 9.564, 3.351], [-4.468, 6.376, 5.585], [-2.234, 7.841, 5.585], [0.0, 6.376, 5.585], [2.234, 7.841, 5.585], [0.013, 11.262, 7.773], [2.219, 3.19, 7.825], [-0.018, 4.932, 7.862], [2.247, 9.536, 7.833], [2.255, 7.75, 10.032], [-4.422, 6.271, 10.018], [-0.064, 6.428, 10.094], [-2.273, 7.897, 10.106], [-2.232, 3.315, 11.982], [2.31, 3.417, 12.19], [0.104, 11.409, 12.287], [-0.046, 5.026, 12.397], [-1.953, 8.424, 14.929], [-0.898, 5.496, 14.98], [2.483, 8.94, 14.99], [2.515, 5.532, 15.177], [0.41, 2.361, 17.145], [0.411, 8.666, 17.158], [2.678, 3.816, 17.266], [-1.814, 6.994, 17.269], [-1.807, 4.034, 17.286], [2.678, 7.204, 17.294], [0.391, 11.886, 17.419], [0.498, 5.51, 17.45], [0.443, 10.267, 19.696], [0.444, 0.764, 19.684], [0.454, 3.906, 19.726], [0.449, 7.126, 19.72], [-1.796, 8.689, 19.687], [2.674, 8.716, 19.7], [2.698, 5.516, 19.811], [-1.793, 5.515, 19.752], [2.673, 3.913, 22.229], [2.672, 7.115, 22.217], [0.45, 8.705, 22.134], [0.443, 2.334, 22.132], [-1.793, 3.91, 22.158], [0.434, 11.893, 22.136], [0.455, 5.518, 22.156], [-1.795, 7.127, 22.147], [2.683, 5.516, 24.616], [2.671, 8.684, 24.6], [0.477, 10.293, 24.627], [0.408, 3.922, 24.64], [-1.797, 5.546, 24.56], [0.443, 0.739, 24.626], [0.44, 7.112, 24.644], [-1.8, 8.705, 24.579]]}}, {"contact_face": "(110)", "contact_strains_percent": [-3.5, -4.3], "area_angstrom2": 85.5, "formula": "Cd18Nb71Te42Zn19", "electron_barrier_eV": 0.33, "hole_barrier_eV": 1.15, "interface_energy_J_per_m2": 0.75, "k_mesh": [4, 2, 1], "largest_force_eV_per_angstrom": 0.113, "relaxation_settled": true, "thickest_mixed_layer_angstrom": 0.0, "contact_atoms": 71, "contact_atoms_over_3.6_angstrom_from_the_semiconductors": 46, "structure_from_the_learned_potential": {"lattice_angstrom": [[4.468, 6.376, 0.0], [-8.936, 6.376, 0.0], [3.036, -3.177, 44.487]], "species": ["Nb", "Nb", "Nb", "Nb", "Nb", "Nb", "Nb", "Nb", "Nb", "Nb", "Nb", "Nb", "Nb", "Nb", "Nb", "Nb", "Nb", "Nb", "Nb", "Nb", "Nb", "Nb", "Nb", "Nb", "Te", "Te", "Te", "Zn", "Zn", "Te", "Te", "Te", "Te", "Cd", "Cd", "Te", "Cd", "Zn", "Te", "Zn", "Te", "Zn", "Te", "Te", "Cd", "Te", "Cd", "Te", "Cd", "Zn", "Te", "Zn", "Te", "Zn", "Te", "Te", "Cd", "Te", "Cd", "Te", "Cd", "Zn", "Te", "Zn", "Te", "Zn", "Te", "Te", "Cd", "Te", "Cd", "Te", "Cd", "Zn", "Te", "Zn", "Te", "Zn", "Te", "Te", "Cd", "Te", "Cd", "Te", "Cd", "Zn", "Zn", "Te", "Te", "Te", "Zn", "Cd", "Cd", "Te", "Te", "Cd", "Te", "Te", "Zn", "Zn", "Te", "Te", "Te", "Nb", "Nb", "Nb", "Nb", "Nb", "Nb", "Nb", "Nb", "Nb", "Nb", "Nb", "Nb", "Nb", "Nb", "Nb", "Nb", "Nb", "Nb", "Nb", "Nb", "Nb", "Nb", "Nb", "Nb", "Nb", "Nb", "Nb", "Nb", "Nb", "Nb", "Nb", "Nb", "Nb", "Nb", "Nb", "Nb", "Nb", "Nb", "Nb", "Nb", "Nb", "Nb", "Nb", "Nb", "Nb", "Nb", "Nb"], "cartesian_positions_angstrom": [[-0.185, 5.891, -17.694], [-0.924, 3.222, -17.648], [0.58, 8.554, -17.624], [2.088, 4.29, -17.636], [-3.924, 11.719, -17.605], [-7.603, 8.003, -17.615], [2.835, 6.95, -17.613], [-1.663, 10.142, -17.581], [-4.635, 9.058, -17.567], [-5.362, 6.412, -17.563], [-2.416, 7.492, -17.565], [-3.17, 4.827, -17.551], [-6.955, 5.846, -15.237], [0.564, 3.791, -15.262], [1.266, 6.404, -15.246], [-1.617, 5.37, -15.19], [-0.875, 8.045, -15.147], [-2.396, 2.64, -15.15], [-6.104, 8.512, -15.108], [-3.203, 9.619, -15.085], [-5.447, 11.223, -15.044], [-4.658, 4.292, -15.013], [-0.133, 1.138, -15.034], [-3.838, 6.962, -14.957], [-5.632, 6.401, -12.894], [-2.73, 4.235, -12.885], [2.599, 6.937, -12.872], [0.055, 5.43, -12.871], [-3.772, 11.456, -12.817], [1.281, 2.754, -12.801], [-2.273, 8.32, -12.742], [-4.372, 11.219, -10.149], [0.013, 5.155, -10.098], [-2.156, 9.487, -9.946], [2.188, 3.368, -9.987], [-4.563, 4.948, -9.864], [-2.223, 3.54, -9.707], [-4.553, 6.374, -7.734], [-2.291, 7.791, -7.778], [-8.895, 6.348, -7.855], [-6.74, 7.897, -7.886], [0.001, 6.468, -7.756], [2.292, 7.831, -7.865], [-4.468, 4.912, -5.585], [-2.234, 9.564, -5.585], [-4.468, 11.288, -5.585], [2.234, 3.188, -5.585], [0.0, 4.912, -5.585], [-2.234, 3.188, -5.585], [-4.468, 6.376, -3.351], [-2.234, 7.841, -3.351], [-8.936, 6.376, -3.351], [-6.702, 7.841, -3.351], [0.0, 6.376, -3.351], [2.234, 7.841, -3.351], [-4.468, 4.912, -1.117], [-2.234, 9.564, -1.117], [-4.468, 11.288, -1.117], [2.234, 3.188, -1.117], [0.0, 4.912, -1.117], [-2.234, 3.188, -1.117], [-4.468, 6.376, 1.117], [-2.234, 7.841, 1.117], [-8.936, 6.376, 1.117], [-6.702, 7.841, 1.117], [0.0, 6.376, 1.117], [2.234, 7.841, 1.117], [-4.468, 4.912, 3.351], [-2.234, 9.564, 3.351], [-4.468, 11.288, 3.351], [2.234, 3.188, 3.351], [0.0, 4.912, 3.351], [-2.234, 3.188, 3.351], [-4.468, 6.376, 5.585], [-2.234, 7.841, 5.585], [-8.936, 6.376, 5.585], [-6.702, 7.841, 5.585], [0.0, 6.376, 5.585], [2.234, 7.841, 5.585], [-4.476, 4.897, 7.818], [-2.242, 9.56, 7.806], [-4.467, 11.3, 7.822], [2.254, 3.181, 7.804], [0.011, 4.896, 7.798], [-2.237, 3.189, 7.806], [-0.0, 6.434, 9.947], [0.016, 0.055, 10.009], [-2.271, 7.788, 10.011], [-6.659, 7.814, 10.041], [2.238, 7.864, 10.074], [-4.464, 6.226, 10.122], [2.215, 3.341, 12.053], [-2.103, 9.592, 12.102], [-0.058, 4.985, 12.186], [-4.404, 11.281, 12.206], [-2.359, 3.302, 12.219], [-4.51, 5.029, 12.455], [2.409, 7.813, 14.563], [0.111, 5.953, 14.634], [-3.741, 11.988, 14.67], [-7.232, 8.523, 14.682], [-2.412, 8.074, 14.702], [-4.595, 4.852, 16.61], [-0.176, 1.626, 16.78], [-3.013, 10.196, 16.852], [-1.706, 5.86, 16.841], [0.581, 4.243, 16.896], [-6.83, 6.535, 16.913], [-2.363, 3.16, 16.942], [1.289, 6.857, 16.974], [3.593, 5.36, 17.002], [-0.798, 8.468, 17.019], [-3.918, 7.59, 17.045], [-5.982, 9.181, 17.043], [-6.041, 4.307, 19.309], [-3.123, 5.357, 19.318], [-3.819, 12.294, 19.328], [-0.885, 3.756, 19.334], [-2.343, 8.02, 19.35], [1.35, 2.191, 19.366], [2.866, 7.472, 19.381], [-0.171, 6.382, 19.382], [2.102, 4.827, 19.402], [-4.527, 9.662, 19.425], [0.657, 9.009, 19.439], [-5.361, 7.03, 19.446], [-6.813, 6.429, 21.846], [-3.09, 10.152, 21.874], [-3.824, 7.488, 21.866], [-0.116, 1.646, 21.88], [3.615, 5.373, 21.882], [-6.076, 9.095, 21.896], [-2.35, 3.237, 21.858], [1.379, 6.948, 21.902], [0.624, 4.3, 21.873], [-4.577, 4.83, 21.837], [-0.862, 8.547, 21.863], [-1.597, 5.889, 21.882], [-3.829, 12.276, 24.376], [-4.578, 9.619, 24.361], [-5.321, 6.955, 24.357], [2.869, 7.498, 24.404], [2.115, 4.841, 24.388], [1.366, 2.183, 24.373], [0.641, 9.082, 24.372], [-0.109, 6.424, 24.404], [-0.865, 3.769, 24.4], [-1.591, 10.674, 24.362], [-2.336, 8.019, 24.38], [-3.085, 5.354, 24.376]]}, "structure_relaxed_in_r2scan": {"lattice_angstrom": [[4.468, 6.376, 0.0], [-8.936, 6.376, 0.0], [3.065, -3.163, 44.333]], "species": ["Nb", "Nb", "Nb", "Nb", "Nb", "Nb", "Nb", "Nb", "Nb", "Nb", "Nb", "Nb", "Nb", "Nb", "Nb", "Nb", "Nb", "Nb", "Nb", "Nb", "Nb", "Nb", "Nb", "Nb", "Te", "Te", "Te", "Zn", "Zn", "Te", "Te", "Te", "Te", "Cd", "Cd", "Te", "Cd", "Zn", "Te", "Zn", "Te", "Zn", "Te", "Te", "Cd", "Te", "Cd", "Te", "Cd", "Zn", "Te", "Zn", "Te", "Zn", "Te", "Te", "Cd", "Te", "Cd", "Te", "Cd", "Zn", "Te", "Zn", "Te", "Zn", "Te", "Te", "Cd", "Te", "Cd", "Te", "Cd", "Zn", "Te", "Zn", "Te", "Zn", "Te", "Te", "Cd", "Te", "Cd", "Te", "Cd", "Zn", "Zn", "Te", "Te", "Te", "Zn", "Cd", "Cd", "Te", "Te", "Cd", "Te", "Te", "Zn", "Zn", "Te", "Te", "Te", "Nb", "Nb", "Nb", "Nb", "Nb", "Nb", "Nb", "Nb", "Nb", "Nb", "Nb", "Nb", "Nb", "Nb", "Nb", "Nb", "Nb", "Nb", "Nb", "Nb", "Nb", "Nb", "Nb", "Nb", "Nb", "Nb", "Nb", "Nb", "Nb", "Nb", "Nb", "Nb", "Nb", "Nb", "Nb", "Nb", "Nb", "Nb", "Nb", "Nb", "Nb", "Nb", "Nb", "Nb", "Nb", "Nb", "Nb"], "cartesian_positions_angstrom": [[-0.241, 5.872, -17.672], [-0.965, 3.203, -17.631], [0.548, 8.521, -17.597], [2.035, 4.297, -17.63], [-3.939, 11.733, -17.589], [-7.596, 8.004, -17.6], [2.804, 6.929, -17.62], [-1.696, 10.155, -17.555], [-4.648, 9.062, -17.56], [-5.384, 6.421, -17.556], [-2.427, 7.476, -17.552], [-3.233, 4.825, -17.56], [-6.997, 5.869, -15.226], [0.531, 3.804, -15.287], [1.22, 6.379, -15.255], [-1.68, 5.346, -15.194], [-0.874, 8.004, -15.168], [-2.443, 2.611, -15.148], [-6.078, 8.559, -15.073], [-3.233, 9.637, -15.105], [-5.454, 11.247, -15.077], [-4.686, 4.276, -15.006], [-0.133, 1.15, -15.088], [-3.828, 6.98, -15.023], [-5.617, 6.43, -12.943], [-2.725, 4.201, -12.882], [2.627, 6.854, -12.922], [-0.026, 5.414, -12.895], [-3.796, 11.309, -12.838], [1.171, 2.746, -12.801], [-2.204, 8.434, -12.754], [-4.352, 11.247, -10.163], [0.041, 5.192, -10.099], [-2.135, 9.528, -9.956], [2.208, 3.394, -10.038], [-4.505, 4.958, -9.846], [-2.165, 3.552, -9.677], [-4.538, 6.391, -7.737], [-2.266, 7.808, -7.779], [-8.862, 6.345, -7.863], [-6.72, 7.919, -7.902], [0.014, 6.464, -7.765], [2.314, 7.825, -7.847], [-4.468, 4.912, -5.585], [-2.234, 9.564, -5.585], [-4.468, 11.288, -5.585], [2.234, 3.188, -5.585], [0.0, 4.912, -5.585], [-2.234, 3.188, -5.585], [-4.468, 6.376, -3.351], [-2.234, 7.841, -3.351], [-8.936, 6.376, -3.351], [-6.702, 7.841, -3.351], [0.0, 6.376, -3.351], [2.234, 7.841, -3.351], [-4.468, 4.912, -1.117], [-2.234, 9.564, -1.117], [-4.468, 11.288, -1.117], [2.234, 3.188, -1.117], [0.0, 4.912, -1.117], [-2.234, 3.188, -1.117], [-4.468, 6.376, 1.117], [-2.234, 7.841, 1.117], [-8.936, 6.376, 1.117], [-6.702, 7.841, 1.117], [0.0, 6.376, 1.117], [2.234, 7.841, 1.117], [-4.468, 4.912, 3.351], [-2.234, 9.564, 3.351], [-4.468, 11.288, 3.351], [2.234, 3.188, 3.351], [0.0, 4.912, 3.351], [-2.234, 3.188, 3.351], [-4.468, 6.376, 5.585], [-2.234, 7.841, 5.585], [-8.936, 6.376, 5.585], [-6.702, 7.841, 5.585], [0.0, 6.376, 5.585], [2.234, 7.841, 5.585], [-4.475, 4.9, 7.824], [-2.248, 9.558, 7.834], [-4.471, 11.308, 7.826], [2.249, 3.177, 7.831], [0.01, 4.903, 7.803], [-2.237, 3.181, 7.834], [-0.002, 6.435, 9.977], [0.011, 0.053, 10.041], [-2.268, 7.803, 10.049], [-6.666, 7.825, 10.071], [2.236, 7.874, 10.106], [-4.467, 6.223, 10.151], [2.204, 3.344, 12.121], [-2.105, 9.598, 12.18], [-0.064, 4.985, 12.207], [-4.405, 11.273, 12.232], [-2.358, 3.306, 12.294], [-4.507, 5.044, 12.489], [2.397, 7.784, 14.567], [0.012, 5.953, 14.658], [-3.734, 11.928, 14.695], [-7.232, 8.43, 14.678], [-2.377, 8.043, 14.758], [-4.582, 4.864, 16.605], [-0.172, 1.653, 16.813], [-3.005, 10.216, 16.882], [-1.722, 5.861, 16.866], [0.544, 4.259, 16.916], [-6.866, 6.546, 16.901], [-2.319, 3.183, 16.911], [1.278, 6.835, 16.964], [3.608, 5.383, 17.018], [-0.756, 8.468, 17.053], [-3.95, 7.61, 17.086], [-5.97, 9.22, 17.015], [-6.032, 4.314, 19.297], [-3.162, 5.355, 19.309], [-3.848, 12.332, 19.334], [-0.864, 3.728, 19.324], [-2.347, 8.02, 19.352], [1.38, 2.18, 19.377], [2.844, 7.485, 19.394], [-0.193, 6.376, 19.385], [2.086, 4.83, 19.421], [-4.509, 9.687, 19.409], [0.661, 9.001, 19.391], [-5.366, 7.036, 19.418], [-6.804, 6.42, 21.789], [-3.084, 10.153, 21.849], [-3.836, 7.5, 21.813], [-0.115, 1.663, 21.867], [3.622, 5.381, 21.85], [-6.063, 9.104, 21.849], [-2.37, 3.24, 21.777], [1.354, 6.944, 21.86], [0.617, 4.307, 21.85], [-4.584, 4.834, 21.763], [-0.872, 8.545, 21.804], [-1.621, 5.894, 21.852], [-3.846, 12.284, 24.301], [-4.592, 9.633, 24.263], [-5.327, 6.94, 24.252], [2.849, 7.51, 24.306], [2.11, 4.85, 24.304], [1.362, 2.173, 24.278], [0.634, 9.096, 24.287], [-0.122, 6.441, 24.309], [-0.854, 3.767, 24.3], [-1.595, 10.682, 24.249], [-2.352, 8.025, 24.291], [-3.077, 5.356, 24.269]]}}], "notes_on_the_results": {"notes": ["in cells 1, 2 and 3 the two interfaces together are rich in the semiconductor's anions, as the search could choose among a face's endings and add atoms; a real contact with fewer to draw on could have another barrier", "the search could add or remove atoms at the chemical potentials given, as if from a reservoir, and the interface energy includes what that gained; had the two crystals been their only source, with pure elements left over or the alloy's proportions shifted, the same cells would give 1.05 J/m², or less if those elements reacted in turn"]}, "run_times": ["structure search with the learned potential PET-MAD, 3 runs (103 to 150 atoms): 482 to 527 s each on 16 vCPUs (AMD EPYC, Intel Xeon).", "r²SCAN relaxation in our DFT code, 3 runs (103 to 150 atoms): 344 to 537 s each on 16 vCPUs (AMD EPYC).", "r²SCAN single point in our DFT code (147 atoms): 225 s on 60 vCPUs (AMD EPYC).", "r²SCAN single point in our DFT code (103 atoms): 258 s on 16 vCPUs (Intel Xeon).", "r²SCAN single point in our DFT code (150 atoms): 121 s on 60 vCPUs (AMD EPYC)."]}